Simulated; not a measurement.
{"material": "Al0.75Sc0.25N with Zn on 6.25% of the cation sites and compensating vacancies on 2.08% of the N sites, stress-free", "wanted": "its permittivity, stiffness and piezoelectric constants", "series": ["Wurtzites with 3 Zn on cation sites and 1 anion vacancy, in a cell of 48 formula units, stress-free: the host changes", "Al0.75Sc0.25N with 3 X on cation sites and 1 anion vacancy, in a cell of 48 formula units, stress-free: the element X changes", "Al0.75Sc0.25N with 3n Zn on cation sites and n anion vacancies, in a cell of 48 formula units, stress-free: the number n changes"], "method": "Plane-wave PAW DFT in our DFT code, at 0 K, in a neutral periodic cell of 48 formula units, Al33Sc12Zn3N47, with a smooth cutoff centred at 570 eV (510 in HSE06). Structures were searched with the learned potential PET-MAD, and relaxed on the forces of r²SCAN+rVV10. The cations are in one fixed quasi-random arrangement. Vacancies and guest anions are on the lowest sites that a search of the stress-free phase found. The cell's a and c are relaxed, and it keeps its hexagonal shape. Values in r²SCAN, PBEsol, LDA and HSE06 are each relaxed again in that functional, on its own lattice. Gaps are between the last filled and the first empty level on four k-points that include Γ, after a search for lower electronic states. Optical permittivities and Born charges are by perturbation theory, on k-points that our DFT code refines. The ions' harmonic response, the stiffness and the Berry phases are by finite differences on the k-point (¼, ¼, ¼), and in HSE06 on those four points.", "definitions": "Permittivities are relative and at fixed strain, stiffnesses are at fixed field, and piezoelectric constants are the proper ones. All are those of one domain, with no part from moving walls, hopping defects or a change of phase. Axis 3 is c, from a cation to the anion that it bonds along c, and the tensors are averaged about it. d33f = e33/C33 and e31f = e31 − e33·C13/C33 are a clamped film's, kt² = e33²/(e33² + ε₀·ε33·C33), and the sound speed is the longitudinal one at open circuit. The effective polar frequency is that at which one vibration with all the Born charges' strength would give the ions' part of the permittivity. The shifts are means along axis 3, for a field or a strain along it, and linearity is tested only there. Coordinations are Hoppe's effective ones.", "known_errors": ["Mean errors of r²SCAN+rVV10 against measurements at room temperature, with marks that were set beforehand: undoped wurtzites' stiffness, 5% on 15 values (mark 10%); undoped wurtzites' piezoelectric constants, 17% on 6 values (mark 20%); undoped wurtzites' static permittivity, 8% on 5 values (mark 15%); AlScN's stiffness, 5% on 14 values (mark 10%) and 8% on 6 changes with doping (mark 50%); AlScN's piezoelectric constants e, 10% on 11 values (mark 20%) and 22% on 2 changes with doping (mark 50%); AlScN's piezoelectric constants d, 13% on 7 values (mark 30%); d33 in wurtzite alloys other than AlScN, 57% on 4 values (mark 30%), which misses; their gain in d33, 37% on 6 changes with doping (mark 50%); AlN alloys' coupling, 36% on 7 values (mark 30%) and 65% on 2 changes with doping (mark 50%), which misses; AlN alloys' sound speed, 6% on 5 values (mark 7%) and 20% on 3 changes with doping (mark 50%); AlN alloys' static permittivity, 19% on 8 values (mark 20%); wurtzites' optical permittivity, 12% on 11 values (mark 10%) and 37% on 5 changes with doping (mark 50%), which misses.", "For AlN and its alloys alone, the sizes were off by these amounts: static permittivity −35 to +15% (9 values); constants e −13 to +24% (14 values); constants d −22 to +28% (9 values); coupling −4 to +94% (7 values); stiffness −16 to +14% (19 values); optical permittivity −6 to −3% (3 values).", "Most alloys' measured values are films' or resonators', and laboratories differ by up to about half, so that error may not all be the method's. Strained films, GaN's piezoelectric constants and hosts other than AlN, GaN and ZnO weren't checked against measurements.", "Against denser k-meshes, in three alloys, the semilocal permittivities, stiffnesses and e33 moved by 0.2% at most, and the shears' e by under 2%.", "In 8 polar cells VASP, along our DFT code's patterns of shifts, differed on average by 12.6% in the ions' part of ε33, 1.2% in e33 and 0.3% in C33.", "In 12 nitride alloys, the standard deviation between two or three quasi-random arrangements was 0 to 8% in e33, 1 to 12% in d33f and 0 to 5% in ε33."], "phases": {"wurtzite": {"static_permittivity_33": {"r²SCAN+rVV10": 11.7, "r²SCAN": 11.71, "PBEsol": 12.52, "LDA": 12.29, "HSE06": 11.5}, "static_permittivity_11": {"r²SCAN+rVV10": 9.19, "r²SCAN": 9.21, "PBEsol": 9.76, "LDA": 9.56, "HSE06": 8.99}, "optical_permittivity_33": {"r²SCAN+rVV10": 5.17, "r²SCAN": 5.13, "PBEsol": 5.68, "LDA": 5.61, "HSE06": 4.88}, "optical_permittivity_11": {"r²SCAN+rVV10": 4.92, "r²SCAN": 4.89, "PBEsol": 5.35, "LDA": 5.29, "HSE06": 4.67}, "e33_C_per_m2": {"r²SCAN+rVV10": 2.03, "r²SCAN": 1.96, "PBEsol": 2.13, "LDA": 2.24, "HSE06": 2.03}, "e31_C_per_m2": {"r²SCAN+rVV10": -0.63, "r²SCAN": -0.6, "PBEsol": -0.64, "LDA": -0.68, "HSE06": -0.62}, "e15_C_per_m2": {"r²SCAN+rVV10": -0.29, "r²SCAN": -0.28, "PBEsol": -0.3, "LDA": -0.32, "HSE06": -0.29}, "d33_pm_per_V": {"r²SCAN+rVV10": 13.7, "r²SCAN": 12.8, "PBEsol": 16.6, "LDA": 17.3, "HSE06": 13.6}, "d31_pm_per_V": {"r²SCAN+rVV10": -5.1, "r²SCAN": -4.8, "PBEsol": -6.2, "LDA": -6.4, "HSE06": -5.1}, "d15_pm_per_V": {"r²SCAN+rVV10": -3.2, "r²SCAN": -3.0, "PBEsol": -3.6, "LDA": -3.6, "HSE06": -3.1}, "d33f_pm_per_V": {"r²SCAN+rVV10": 8.51, "r²SCAN": 8.12, "PBEsol": 9.84, "LDA": 10.04, "HSE06": 8.51}, "e31f_C_per_m2": {"r²SCAN+rVV10": -1.65, "r²SCAN": -1.56, "PBEsol": -1.81, "LDA": -1.94, "HSE06": -1.64}, "thickness_coupling_kt2_percent": {"r²SCAN+rVV10": 14.3, "r²SCAN": 13.3, "PBEsol": 15.9, "LDA": 17.1, "HSE06": 14.5}, "C33_GPa": {"r²SCAN+rVV10": 239, "r²SCAN": 241, "PBEsol": 216, "LDA": 223, "HSE06": 238}, "C11_GPa": {"r²SCAN+rVV10": 304, "r²SCAN": 303, "PBEsol": 286, "LDA": 300, "HSE06": 305}, "C12_GPa": {"r²SCAN+rVV10": 140, "r²SCAN": 137, "PBEsol": 136, "LDA": 145, "HSE06": 138}, "C13_GPa": {"r²SCAN+rVV10": 121, "r²SCAN": 118, "PBEsol": 118, "LDA": 126, "HSE06": 120}, "C44_GPa": {"r²SCAN+rVV10": 92, "r²SCAN": 92, "PBEsol": 85, "LDA": 89, "HSE06": 94}, "sound_speed_along_c_km_per_s": {"r²SCAN+rVV10": 8.97, "r²SCAN": 8.98, "PBEsol": 8.63, "LDA": 8.71, "HSE06": 8.98}, "gap_eV": {"r²SCAN+rVV10": 2.02, "r²SCAN": 2.11, "PBEsol": 1.74, "LDA": 1.76, "HSE06": 2.91}, "lattice_constants_A": {"r²SCAN+rVV10": [3.235, 5.033], "r²SCAN": [3.239, 5.046], "PBEsol": [3.24, 5.028], "LDA": [3.215, 4.98], "HSE06": [3.238, 5.033]}, "what_explains_them_in_r²SCAN+rVV10": {"c_over_a": 1.556, "mean_u": 0.39, "least_and_most_buckling_of_a_column_A": [0.22, 0.69], "volume_per_cation_site_A3": 22.81, "density_g_per_cm3": 3.464, "by_element": {"Al": {"coordination": 3.9, "bond_A": 1.897, "bader_charge_e": 2.49, "born_charge_11_33_e": [2.58, 2.72], "shift_against_N_pm_per_MV_per_cm": 0.24, "shift_against_N_pm_per_percent_of_strain": 0.93}, "Sc": {"coordination": 4.0, "bond_A": 2.075, "bader_charge_e": 1.89, "born_charge_11_33_e": [2.99, 3.2], "shift_against_N_pm_per_MV_per_cm": 0.41, "shift_against_N_pm_per_percent_of_strain": 2.24}, "Zn": {"coordination": 3.3, "bond_A": 1.987, "bader_charge_e": 1.03, "born_charge_11_33_e": [1.77, 1.63], "shift_against_N_pm_per_MV_per_cm": 0.31, "shift_against_N_pm_per_percent_of_strain": 0.96}, "N": {"coordination": 3.8, "bond_A": 1.931, "bader_charge_e": -2.3, "born_charge_11_33_e": [-2.69, -2.83]}}, "largest_shear_stress_that_the_held_shape_leaves_GPa": 0.3, "vacancies'_and_guest_anions'_sites": [{"what": "anion vacancy", "bonded_sites": ["Al", "Al", "Zn", "Zn"], "nearest_dopant_A": 1.9}], "effective_polar_frequency_11_33_per_cm": [609, 520], "ions'_part_of_the_permittivity_33": {"linear": 6.53, "between fields of ±1 MV/cm": 6.53}, "with_the_ions_clamped": {"e33_C_per_m2": -0.51, "C33_GPa": 379}, "ions'_part_of_e33_C_per_m2": {"linear": 2.54, "between strains of ±0.5%": 2.54}}}}, "changes": {"from": "AlN with Sc on 25% of the cation sites, stress-free", "the wurtzite phase's static permittivity along c": {"r²SCAN+rVV10": -0.27, "r²SCAN": -0.27, "PBEsol": -0.28, "LDA": -0.29, "HSE06": -0.36, "methods_agree_on_the_sign": "yes"}, "the wurtzite phase's e33, in C/m²": {"r²SCAN+rVV10": -0.22, "r²SCAN": -0.21, "PBEsol": -0.23, "LDA": -0.25, "HSE06": -0.24, "methods_agree_on_the_sign": "yes"}, "the wurtzite phase's d33 with its plane clamped, in pm/V": {"r²SCAN+rVV10": -0.55, "r²SCAN": -0.54, "PBEsol": -0.71, "LDA": -0.8, "HSE06": -0.69, "methods_agree_on_the_sign": "yes"}, "the wurtzite phase's thickness coupling kt², in %": {"r²SCAN+rVV10": -1.8, "r²SCAN": -1.7, "PBEsol": -2.1, "LDA": -2.4, "HSE06": -2.1, "methods_agree_on_the_sign": "yes"}, "the wurtzite phase's C33, in GPa": {"r²SCAN+rVV10": -9, "r²SCAN": -10, "PBEsol": -8, "LDA": -7, "HSE06": -8, "methods_agree_on_the_sign": "yes"}}, "r²SCAN+rVV10_structure_of_the_wurtzite_phase": {"cell_A": [[9.706, 0.0, 0.0], [0.0, 11.207, 0.0], [0.0, 0.0, 10.067]], "fractional_positions": {"Al": "0.0018 0.9999 0.0010; 0.1633 0.2514 0.0038; 0.0031 0.1622 0.2545; 0.1628 0.4087 0.2501; 0.9939 0.0004 0.5025; 0.1541 0.2538 0.5021; 0.9958 0.1670 0.7502; 0.1586 0.4157 0.7505; 0.0309 0.5142 0.0063; 0.1569 0.9192 0.2578; 0.9983 0.5014 0.5059; 0.1556 0.7528 0.5075; 0.9909 0.6653 0.7451; 0.1603 0.9209 0.7455; 0.3309 0.1730 0.2636; 0.5030 0.4085 0.2585; 0.5097 0.2487 0.5008; 0.3330 0.4951 0.0082; 0.4981 0.7527 0.9974; 0.5069 0.9208 0.2578; 0.5096 0.7524 0.5042; 0.5013 0.9144 0.7442; 0.8382 0.2113 0.0145; 0.6663 0.1601 0.2599; 0.6742 0.9968 0.5051; 0.8344 0.2452 0.5044; 0.6758 0.1613 0.7461; 0.8363 0.7513 0.9995; 0.8367 0.9198 0.2533; 0.6726 0.5054 0.5044; 0.8352 0.7509 0.5030; 0.6744 0.6759 0.7519; 0.8409 0.9157 0.7478", "Sc": "0.1580 0.7552 0.9880; 0.3287 0.0021 0.0096; 0.5038 0.2518 0.0032; 0.3323 0.9960 0.4824; 0.3288 0.1663 0.7361; 0.5071 0.4175 0.7420; 0.3296 0.6733 0.2440; 0.3280 0.4962 0.4862; 0.3337 0.6669 0.7397; 0.6697 0.9879 0.9913; 0.8360 0.4131 0.2536; 0.6711 0.6718 0.2421", "Zn": "0.9996 0.6718 0.2555; 0.8350 0.4144 0.7134; 0.6351 0.5235 0.0053", "N": "0.9999 0.0038 0.1916; 0.1643 0.2456 0.1945; 0.9973 0.1637 0.4419; 0.1444 0.4104 0.4353; 0.9987 0.0048 0.6907; 0.1461 0.2566 0.6897; 0.0022 0.1674 0.9431; 0.1665 0.4150 0.9433; 0.0103 0.4944 0.1819; 0.1633 0.7669 0.1891; 0.9975 0.6641 0.4571; 0.1453 0.9114 0.4442; 0.0081 0.5051 0.6941; 0.1497 0.7574 0.7013; 0.9818 0.6550 0.9342; 0.1568 0.9299 0.9325; 0.3318 0.0047 0.2283; 0.5017 0.2438 0.2124; 0.3298 0.1854 0.4551; 0.5181 0.4121 0.4491; 0.3319 0.9857 0.6908; 0.5175 0.2390 0.6888; 0.3224 0.1747 0.9447; 0.4889 0.4214 0.9447; 0.3329 0.4828 0.2040; 0.4993 0.7683 0.1844; 0.3320 0.6837 0.4600; 0.5200 0.9117 0.4441; 0.3193 0.4896 0.6886; 0.5153 0.7552 0.6906; 0.3399 0.6577 0.9569; 0.4913 0.9084 0.9316; 0.6688 0.0015 0.1999; 0.8337 0.2339 0.1931; 0.6717 0.1616 0.4473; 0.8339 0.4141 0.4613; 0.6717 0.9962 0.6983; 0.8347 0.2388 0.6911; 0.6816 0.1671 0.9349; 0.6580 0.4903 0.1949; 0.8392 0.7658 0.1842; 0.6708 0.6678 0.4488; 0.8348 0.9163 0.4444; 0.6737 0.5186 0.6917; 0.8353 0.7550 0.6920; 0.6678 0.6849 0.9423; 0.8529 0.9108 0.9358"}}, "run_times": ["one phase's search with PET-MAD, and its r²SCAN+rVV10 relaxations in our DFT code, 2 runs (95 atoms): 395 to 878 s each on 8 vCPUs (Intel Xeon).", "r²SCAN+rVV10 relaxations and responses to fields and strains, for 1 phase, in our DFT code (95 atoms): 979 s on 16 vCPUs (AMD EPYC).", "the phases relaxed again in r²SCAN, in our DFT code, with steps from PET-MAD (95 atoms): 114 s on 8 vCPUs (Intel Xeon).", "r²SCAN relaxations and responses to fields and strains, for 1 phase, in our DFT code (95 atoms): 360 s on 16 vCPUs (AMD EPYC).", "the phases relaxed again in PBEsol, in our DFT code, with steps from PET-MAD (95 atoms): 111 s on 8 vCPUs (Intel Xeon).", "PBEsol relaxations and responses to fields and strains, for 1 phase, in our DFT code (95 atoms): 925 s on 16 vCPUs (Intel Xeon).", "the phases relaxed again in LDA, in our DFT code, with steps from PET-MAD (95 atoms): 77 s on 8 vCPUs (Intel Xeon).", "LDA relaxations and responses to fields and strains, for 1 phase, in our DFT code (95 atoms): 552 s on 16 vCPUs (AMD EPYC 9755).", "HSE06 relaxations and responses to fields and strains, for 1 phase, in our DFT code (95 atoms): 10,288 s on 16 vCPUs (Intel Xeon)."]}